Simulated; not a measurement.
{"formula": "Hg2GeSiAs4", "space_group": "I-4", "property": "point defect", "of": {"defect": "interstitial H"}, "method": {"name": "HSE06 supercell at one k-point, with the atoms held where r²SCAN+rVV10 left them after a search in PBEsol, and corrected for its size", "program": "VASP 6.6.1, with our DFT code for the band gap and the permittivities, and pydefect 0.10.1 for the correction", "known_error": "Hydrogen's levels were 0.09 eV from measured ones on average in eight semiconductors; those tests had no host whose gap r²SCAN closes."}, "caution": "Some of these results are doubtful; see the notes after them.", "structure": {"cell": {"a": 5.916, "c": 11.156}, "sites": [["Hg", "2a", 0, 0, 0], ["Hg", "2c", 0, 0.5, 0.25], ["Ge", "2b", 0, 0, 0.5], ["Si", "2d", 0, 0.5, 0.75], ["As", "8g", 0.2171, 0.2558, 0.6277]], "relaxed_in": "r²SCAN+rVV10", "starting_structure": "a calculated one from the Open Quantum Materials Database"}, "values": {"host_band_gap_eV": 0.09, "stable_charges": [1, 0], "transition_levels": [{"charges": "+1/0", "above_valence_band_eV": 0.09, "below_conduction_band_eV": 0.0, "kind": "shallow donor"}]}, "ground_state": {"method": "r²SCAN+rVV10", "program": "our DFT code", "energy_above_hull_meV_per_atom": 47, "magnetic_order": "none"}, "notes_on_the_results": {"notes": ["Charges from +1 to −1 were calculated, in a supercell of 48 atoms whose images lie 10.9 Å apart. There, at one mean-value k-point, away from Γ, VASP relaxed ten defect structures with PBEsol, and then, with r²SCAN+rVV10, the best at each charge that the defect held. A relaxation stops, often at its first step in the second functional, once it is predicted to gain under 4 meV more in the first or 8 meV in the second, and that gain is counted. One that runs out of steps may have up to 50 meV left. The size correction (after Kumagai and Oba) uses a static permittivity of 24, from our DFT code's perturbation theory with r²SCAN. That functional gives this crystal next to no gap, so the permittivity is a rough one, from a coarse k-mesh that avoids the points of high symmetry.", "VASP then ran HSE06 on two of the defect's structures and on the perfect cell, with the atoms held. Those are the states that were stable in r²SCAN or might become so, and the hybrid hasn't tested any other charge. The valence-band top is the perfect cell's highest level, moved by r²SCAN's step from its k-point to the true top, and the gap of 0.1 eV is HSE06's by our DFT code. Spin–orbit coupling is left out, and may narrow that gap by up to a few tenths of an eV.", "As the Fermi level rises through the gap, the defect's charge goes from +1 to 0. (+1/0) is shallow: no deeper state of its electron was found, and a hydrogen-like model with a calculated band mass of 0.067 free-electron masses binds it by under 0.01 eV. No negative state was found to be stable in the gap.", "Counting from the valence-band top, the study from r²SCAN+rVV10's energies, in the same gap, has (+1/0) shallow, under 0.01 eV from the conduction-band bottom by a hydrogen-like model.", "At a charge of +1, it has 1 As at 1.53 Å.", "In HSE06 some of the charge is in a band at a charge of 0, so that state is left out.", "These further numbers aren't settled. A state at a charge of 0 isn't counted, since some of the charge is in a band. If it is counted, then by HSE06's own states, at +1 and 0, (+1/0) lies 1.42 eV inside the conduction band. The energy of so spread a hole depends on the cell. At its one k-point, the perfect crystal's highest filled level lies 0.43 eV below the valence-band top, and the hole gains up to 0.11 eV by exchange with itself.", "Only its likeliest places were calculated, so a lower one may have been missed. With so narrow a gap in r²SCAN the bands are far from parabolic, so the band mass is rough, and so is a shallow level's depth. Only the nearest neighbours are listed, so longer bonds may be left out.", "A shallow level's depth isn't the hybrid's own, since the model takes its mass and permittivity from the study in r²SCAN. The level (+1/0) lies so near the valence-band top that the charge +1 may not be stable.", "In r²SCAN+rVV10 the crystal's bands meet or nearly do, so its step to the valence-band top is rough.", "The remaining notes are on the crystal's structure and ground state.", "The ground state's bands, in r²SCAN+rVV10, touch or overlap only slightly, and that functional can close a real gap."]}, "run_times": {"this_property": ["Our DFT code, r²SCAN single point, 2 runs (8 atoms): 8 s (4×4×4 k-mesh) and 14 s (200 k-points) on 4 vCPUs (AMD EPYC).", "Our DFT code, r²SCAN single point with band energies, 5 runs (8 atoms): from 7 s (5×5×5 k-mesh, bands at 4 k-points) to 30 s (128 k-points, bands at 98 k-points) on 4 vCPUs (AMD EPYC), summing to 80 s.", "Our DFT code, r²SCAN single point with band energies (8 atoms, 128 k-points, bands at 545 k-points): 30 s on 16 vCPUs (AMD EPYC).", "Our DFT code, HSE06 single point with band energies, 4 runs (8 atoms, 75 k-points, bands at 3 k-points): 66 s to 1.8 min each on 16 vCPUs (AMD EPYC), summing to 5.3 min.", "Our DFT code, r²SCAN DFPT permittivity and Born charges with their ground state (8 atoms, 4×4×4 k-mesh): 3.0 min on 16 vCPUs (AMD EPYC).", "Our DFT code, r²SCAN DFPT Γ-point phonons with their ground state (8 atoms, 4×4×4 k-mesh): 11 min on 16 vCPUs (AMD EPYC).", "pydefect, finite-size charge corrections, 11 runs: 2 to 3 s each on 4 vCPUs (AMD EPYC), summing to 23 s.", "Its runs, timed or not, include those on the perfect crystal, and the semilocal search for the defect's structures."]}}